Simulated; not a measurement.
{"formula": "MgHg3S4", "space_group": "P-43m", "property": "Bader charges", "method": {"name": "r²SCAN+rVV10, with Bader's analysis of the density", "program": "our DFT code", "known_error": "In our tests on over 100 crystals, our DFT code's and VASP's mean charges of an element differed by 0.01 e in the median, and by about 0.3 e at most, in perchlorates, where our DFT code's match a calculation with all the electrons."}, "notes": ["A Bader charge is not an oxidation state: in a salt it's usually smaller, and in an alloy it also counts how the atoms share the space.", "Our own script averages the atoms' charges, and gives any maximum of the density on a bond between two like atoms of a non-metal or metalloid to those atoms.", "The values leave out spin–orbit coupling.", "The remaining notes are on the crystal's structure and ground state.", "Without spin–orbit coupling, a narrow gap in r²SCAN+rVV10 of a compound of Sb, Te, Hg or Tl can be too wide as well as too narrow."], "values": {"mean_charges_e": {"Mg": 1.67, "Hg": 0.59, "S": -0.86}, "mean_basin_volumes_Å3": {"Mg": 6.4, "Hg": 24.9, "S": 29.2}}, "structure": {"cell": {"a": 5.83}, "sites": [["Mg", "1a", 0, 0, 0], ["Hg", "3c", 0, 0.5, 0.5], ["S", "4e", 0.2421, 0.2421, 0.2421]], "relaxed_in": "r²SCAN+rVV10", "starting_structure": "a calculated one from the Alexandria database"}, "ground_state": {"method": "r²SCAN+rVV10", "program": "our DFT code", "energy_above_hull_meV_per_atom": 54, "magnetic_order": "none"}, "run_times": {"this_property": ["Our DFT code, r²SCAN+rVV10 single point with Bader charges (8 atoms, 256 k-points): 20 s on 4 vCPUs (Intel Xeon)."]}}